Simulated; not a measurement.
{"series": "Binding of L, with a charge of −2, to give Mo(III) with 1 × L, at a net charge of +1", "what_changes": "the ligand L", "about": "These values are gathered from the members' own records, and the series may have further members that aren't given here. A pair of members is compared in the methods that have both. The methods disagree on it if two put it in opposite orders, each by more than any stated margin, and it's otherwise too close to tell if one is within that margin. Signs are counted likewise. A percentage is null where the mean size is within the margin. Agreement between methods doesn't show that they're right.", "quantities": [{"quantity": "log₁₀ K of binding, with 12 outer waters", "methods_and_checks": ["Single points in def2-TZVPD and SMD water, with any CCSD(T) in a local approximation (DLPNO) and near its basis limit, on B3LYP-D4's structures and vibrations of the lowest forms that a learned potential proposed, at 25 °C. Any CCSD(T) has ωB97M-V's outer waters. All methods share their arrangements, which scatter by about 6 kJ/mol a solute, so small differences between members may be chance. Against 553 binding constants that were measured, or follow from measured constants, ωB97M-V's values with 12 outer waters were 2.5 powers of ten off on average (50% of their mean size), with a mean error of +1.8. The other methods' average misses were: PBE0-D3(BJ) 3.3, r²SCAN-D4 2.9, CCSD(T) 2.5 (on 131). Between like-charged cases that differ only in the ion or the ligand, the 2741 changes were off by 67% of their measured mean size, and 92% of the 1754 of a power of ten or more had the right sign. Within one oxidation state, the 2708 changes were off by 67% of their measured mean size, and 92% of the 1736 of a power of ten or more had the right sign. The check of ωB97M-V, whose marks were 2 powers of ten, 50% and 85%, was missed."], "members": [{"member": "1-hydroxyethane-1,1-diphosphonate, as C₂H₆O₇P₂²⁻", "note": "[Mo(H₂O)₆]³⁺ + C₂H₆O₇P₂²⁻ ⇌ [Mo(C₂H₆O₇P₂)(H₂O)₄]⁺ + 2 H₂O.", "ωB97M-V": 8.4, "PBE0-D3(BJ)": 9.5, "r²SCAN-D4": 9.2}, {"member": "L-tartrate, as C₄H₄O₆²⁻", "note": "[Mo(H₂O)₆]³⁺ + C₄H₄O₆²⁻ ⇌ [Mo(C₄H₄O₆)(H₂O)₃]⁺ + 3 H₂O.", "ωB97M-V": 7.6, "PBE0-D3(BJ)": 11.1, "r²SCAN-D4": 9.9}, {"member": "catecholate, as C₆H₄O₂²⁻", "note": "[Mo(H₂O)₆]³⁺ + C₆H₄O₂²⁻ ⇌ [Mo(C₆H₄O₂)(H₂O)₄]⁺ + 2 H₂O. Its record lists a doubt.", "ωB97M-V": 23.1, "PBE0-D3(BJ)": 23.3, "r²SCAN-D4": 21.4}, {"member": "malonate, as C₃H₂O₄²⁻", "note": "[Mo(H₂O)₆]³⁺ + C₃H₂O₄²⁻ ⇌ [Mo(C₃H₂O₄)(H₂O)₄]⁺ + 2 H₂O.", "ωB97M-V": 15.7, "PBE0-D3(BJ)": 17.7, "r²SCAN-D4": 17.1}, {"member": "oxalate, as C₂O₄²⁻", "note": "[Mo(H₂O)₆]³⁺ + C₂O₄²⁻ ⇌ [Mo(C₂O₄)(H₂O)₄]⁺ + 2 H₂O.", "ωB97M-V": 11.0, "PBE0-D3(BJ)": 12.9, "r²SCAN-D4": 12.5}, {"member": "phosphate, as HPO₄²⁻", "note": "[Mo(H₂O)₆]³⁺ + HPO₄²⁻ ⇌ [Mo(HPO₄)(H₂O)₅]⁺ + H₂O.", "ωB97M-V": 6.7, "PBE0-D3(BJ)": 8.1, "r²SCAN-D4": 6.5}, {"member": "sulfate, as SO₄²⁻", "note": "[Mo(H₂O)₆]³⁺ + SO₄²⁻ ⇌ [Mo(SO₄)(H₂O)₅]⁺ + H₂O.", "ωB97M-V": 9.3, "PBE0-D3(BJ)": 11.8, "r²SCAN-D4": 10.5}], "agreement": {"margin": 0.5, "all methods": {"on_each_member's_sign": {"agree": 7, "disagree": 0}, "on_each_pair's_order": {"agree": 20, "disagree": 1}}, "PBE0-D3(BJ) against ωB97M-V": {"on_each_member's_sign": {"agree": 7, "disagree": 0}, "on_each_pair's_order": {"agree": 20, "disagree": 1}, "mean_difference": 1.8, "mean_absolute_difference_as_percent_of_the_mean_size": 15.4, "mean_absolute_difference_in_changes_between_members_as_percent_of_their_mean_size": 19.6}, "r²SCAN-D4 against ωB97M-V": {"on_each_member's_sign": {"agree": 7, "disagree": 0}, "on_each_pair's_order": {"agree": 20, "disagree": 1}, "mean_difference": 0.757, "mean_absolute_difference_as_percent_of_the_mean_size": 11.1, "mean_absolute_difference_in_changes_between_members_as_percent_of_their_mean_size": 23.5}}}, {"quantity": "log₁₀ K of binding, with no outer waters", "methods_and_checks": ["Single points in def2-TZVPD and SMD water, with any CCSD(T) in a local approximation (DLPNO) and near its basis limit, on B3LYP-D4's structures and vibrations of the lowest forms that a learned potential proposed, at 25 °C. Each species' form was chosen by ωB97M-V, allowing for outer waters, and so needn't be its lowest without them, or in another method. Against 553 binding constants that were measured, or follow from measured constants, ωB97M-V's values with no outer waters were 9.3 powers of ten off on average (185% of their mean size), with a mean error of +9.3. The other methods' average misses were: PBE0-D3(BJ) 10.0, r²SCAN-D4 10.1, LC-ωPBE-D3(BJ) 10.4, CCSD(T) 9.1 (on 188). Between like-charged cases that differ only in the ion or the ligand, the 2741 changes were off by 121% of their measured mean size, and 93% of the 1754 of a power of ten or more had the right sign. Within one oxidation state, the 2708 changes were off by 120% of their measured mean size, and 93% of the 1736 of a power of ten or more had the right sign. The check of ωB97M-V, whose marks were 2 powers of ten, 50% and 85%, was missed."], "members": [{"member": "1-hydroxyethane-1,1-diphosphonate, as C₂H₆O₇P₂²⁻", "note": "[Mo(H₂O)₆]³⁺ + C₂H₆O₇P₂²⁻ ⇌ [Mo(C₂H₆O₇P₂)(H₂O)₄]⁺ + 2 H₂O.", "ωB97M-V": 22.6, "PBE0-D3(BJ)": 23.9, "r²SCAN-D4": 23.6, "LC-ωPBE-D3(BJ)": 23.0}, {"member": "L-tartrate, as C₄H₄O₆²⁻", "note": "[Mo(H₂O)₆]³⁺ + C₄H₄O₆²⁻ ⇌ [Mo(C₄H₄O₆)(H₂O)₃]⁺ + 3 H₂O.", "ωB97M-V": 18.0, "PBE0-D3(BJ)": 18.9, "r²SCAN-D4": 18.6, "LC-ωPBE-D3(BJ)": 18.8}, {"member": "catecholate, as C₆H₄O₂²⁻", "note": "[Mo(H₂O)₆]³⁺ + C₆H₄O₂²⁻ ⇌ [Mo(C₆H₄O₂)(H₂O)₄]⁺ + 2 H₂O. Its record lists a doubt.", "ωB97M-V": 41.1, "PBE0-D3(BJ)": 41.7, "r²SCAN-D4": 41.6, "LC-ωPBE-D3(BJ)": 41.6}, {"member": "malonate, as C₃H₂O₄²⁻", "note": "[Mo(H₂O)₆]³⁺ + C₃H₂O₄²⁻ ⇌ [Mo(C₃H₂O₄)(H₂O)₄]⁺ + 2 H₂O.", "ωB97M-V": 24.0, "PBE0-D3(BJ)": 25.2, "r²SCAN-D4": 25.4, "LC-ωPBE-D3(BJ)": 24.3}, {"member": "oxalate, as C₂O₄²⁻", "note": "[Mo(H₂O)₆]³⁺ + C₂O₄²⁻ ⇌ [Mo(C₂O₄)(H₂O)₄]⁺ + 2 H₂O.", "ωB97M-V": 24.0, "PBE0-D3(BJ)": 24.7, "r²SCAN-D4": 25.4, "LC-ωPBE-D3(BJ)": 24.0}, {"member": "phosphate, as HPO₄²⁻", "note": "[Mo(H₂O)₆]³⁺ + HPO₄²⁻ ⇌ [Mo(HPO₄)(H₂O)₅]⁺ + H₂O.", "ωB97M-V": 23.4, "PBE0-D3(BJ)": 25.3, "r²SCAN-D4": 25.7, "LC-ωPBE-D3(BJ)": 23.8}, {"member": "sulfate, as SO₄²⁻", "note": "[Mo(H₂O)₆]³⁺ + SO₄²⁻ ⇌ [Mo(SO₄)(H₂O)₅]⁺ + H₂O.", "ωB97M-V": 17.0, "PBE0-D3(BJ)": 18.7, "r²SCAN-D4": 19.3, "LC-ωPBE-D3(BJ)": 17.2}], "agreement": {"margin": 0.5, "all methods": {"on_each_member's_sign": {"agree": 7, "disagree": 0}, "on_each_pair's_order": {"agree": 17, "disagree": 2, "too_close_to_tell": 2}}, "PBE0-D3(BJ) against ωB97M-V": {"on_each_member's_sign": {"agree": 7, "disagree": 0}, "on_each_pair's_order": {"agree": 17, "disagree": 1, "too_close_to_tell": 3}, "mean_difference": 1.19, "mean_absolute_difference_as_percent_of_the_mean_size": 4.9, "mean_absolute_difference_in_changes_between_members_as_percent_of_their_mean_size": 7.4}, "r²SCAN-D4 against ωB97M-V": {"on_each_member's_sign": {"agree": 7, "disagree": 0}, "on_each_pair's_order": {"agree": 17, "disagree": 1, "too_close_to_tell": 3}, "mean_difference": 1.36, "mean_absolute_difference_as_percent_of_the_mean_size": 5.6, "mean_absolute_difference_in_changes_between_members_as_percent_of_their_mean_size": 10.7}, "LC-ωPBE-D3(BJ) against ωB97M-V": {"on_each_member's_sign": {"agree": 7, "disagree": 0}, "on_each_pair's_order": {"agree": 18, "disagree": 0, "too_close_to_tell": 3}, "mean_difference": 0.371, "mean_absolute_difference_as_percent_of_the_mean_size": 1.5, "mean_absolute_difference_in_changes_between_members_as_percent_of_their_mean_size": 3.6}}}, {"quantity": "the product's shortest bond from the centre to that ligand, in Å", "methods_and_checks": ["B3LYP-D4 in C-PCM water, with no outer waters. Each species' form was chosen by ωB97M-V, allowing for outer waters, and so needn't be its lowest without them, or in another method."], "members": [{"member": "1-hydroxyethane-1,1-diphosphonate, as C₂H₆O₇P₂²⁻", "note": "In [Mo(C₂H₆O₇P₂)(H₂O)₄]⁺.", "B3LYP-D4": 2.082}, {"member": "L-tartrate, as C₄H₄O₆²⁻", "note": "In [Mo(C₄H₄O₆)(H₂O)₃]⁺.", "B3LYP-D4": 2.062}, {"member": "catecholate, as C₆H₄O₂²⁻", "note": "In [Mo(C₆H₄O₂)(H₂O)₄]⁺.", "B3LYP-D4": 2.033}, {"member": "malonate, as C₃H₂O₄²⁻", "note": "In [Mo(C₃H₂O₄)(H₂O)₄]⁺.", "B3LYP-D4": 2.046}, {"member": "oxalate, as C₂O₄²⁻", "note": "In [Mo(C₂O₄)(H₂O)₄]⁺.", "B3LYP-D4": 2.065}, {"member": "phosphate, as HPO₄²⁻", "note": "In [Mo(HPO₄)(H₂O)₅]⁺.", "B3LYP-D4": 2.043}, {"member": "sulfate, as SO₄²⁻", "note": "In [Mo(SO₄)(H₂O)₅]⁺.", "B3LYP-D4": 2.067}]}]}